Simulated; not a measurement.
{"material": "amorphous SiO₂/largely crystalline HfO₂ with an oxide layer of 75% P and 25% Ba", "family": "dipole layers between amorphous silica and largely crystalline hafnia", "design": {"dopant": "P", "codopant": "Ba", "share": 25}, "added_cations_1e14_per_cm2": {"Ba": 1.81, "P": 5.44}, "method": "Learned potentials made this structure. NEP89 quenched the two films, and PET-MAD relaxed them, and then, with every mass set to 25 u, melted the middle of the stack at 5000 K, held it at 3200 K for 4.5 ps, cooled it to 1400 K in 9 ps and then to 100 K, and relaxed it. r²SCAN at 500 eV (PAW, Γ point, dipole correction) then relaxed it for up to 12 steps, towards 0.12 eV/Å. Atoms tagged 0 stayed where the potentials put them, and those tagged 2 moved as one body. The undoped stacks' and crystalline oxides' values were calculated beforehand in the DFT code, with the same PAW files. A threshold shift is the vacuum step of a blank, which is the same stack with a layer of HfO₂, less this stack's. In trials with P alone, no chain of bonds joined the silica to the hafnia in 3 of 16 cells. The shift of such a cell is that of two separate faces with the oxide between them, and not of a bonded gate stack.", "check_against_measurements": "This method missed its check: for six elements, differences between mean shifts were 0.32 V off, where 0.25 was allowed and predicting no change gives 0.44. That supports a large change's direction, and not its size. The other quantities are unchecked. No measured shift was compared for Ba. No measured shift was compared for P.", "limits": "There is no silicon channel, gate metal or fixed charge, and the layer was put at the interface by hand. The potentials have no explicit long-range electrostatics. PET-MAD's energies favour large dipoles more than r²SCAN's do, so it probably exaggerates differences between layers. The slab's free faces can set its gap. The melt's height is fixed by an assumed volume for each oxide, which the added thickness mostly repeats.", "note": "This is one small glass. Its step scatters from glass to glass by 0.6 to 1.2 V, depending on the layer, so only the mean of many is a prediction. A state's shares are as the DFT code divides it among the atoms, and another division would give other shares.", "zero_of_the_shifts": "The blank only adds HfO₂ to HfO₂, which should shift nothing, yet its vacuum step lies 0.26 ± 0.05 V from that of the stack with no layer, for an unknown cause. So the zero of these shifts is unsure by about that much, and those from the blank were mostly more negative than the measured ones.", "threshold_shift_of_all_cells_V": {"mean": -0.817, "standard_error": 0.097, "cells": 127, "mean_from_the_stack_with_no_layer": -0.553}, "r2SCAN": {"vacuum_step_hafnia_less_silica_eV": -0.859, "slab_gap_eV": 4.401, "highest_filled_state_shares": {"Si": 0.02, "O": 0.95, "Hf": 0.01, "P": 0.01, "Ba": 0.01}, "lowest_empty_state_shares": {"Si": 0.0, "O": 0.39, "Hf": 0.61, "P": 0.0, "Ba": 0.0}, "threshold_shift_V": -0.741, "largest_force_left_eV_per_angstrom": 0.117, "dopants": {"Ba": {"effective_coordination_number": 4.84, "oxygen_bond_angstrom": 2.681, "share_of_its_oxygens_on_Si": 0.18, "share_of_its_oxygens_on_Hf": 0.27}, "P": {"effective_coordination_number": 3.83, "oxygen_bond_angstrom": 1.535, "share_of_its_oxygens_on_Si": 0.23, "share_of_its_oxygens_on_Hf": 0.41}}, "Si_O_Si_bridges": 45, "oxygens_on_one_Si": 6, "O_O_bonds": 0}, "structure_from_the_learned_potentials": {"cell_angstrom": [10.5, 10.5, 30.0], "elements": "Si Si Si Si O Si O O O O O O O O Si O Si O O O O Si Si O Si O Si Si O Si O Si O O Si O O Si Si O Si O O O Si O Si O O O O O O O O Si O O O Si O O O O O O Si O O O Si O O O O Hf Hf Hf O O Hf O Hf O Hf O O Hf O O Hf Hf O O Hf Hf O O Hf Hf O O O O Hf O O Hf O Hf O O Hf O O O O O O O Hf O O O O Hf Hf O O O O O Hf Hf O O O O O O O O Hf Hf P O O O O Ba O O P O P O O O P P O P O O O Ba O O O", "tags": "1011010101001010100110011001000000101001000111001101111100101101010111101222222221111221111221211111112211122121212122121112112122111222121222221111111111111111111111111", "positions_angstrom": [[5.975, 1.128, 10.805], [0.029, 0.477, 6.289], [3.445, 1.131, 12.399], [1.381, 1.091, 9.958], [0.359, 4.674, 5.65], [10.059, 3.561, 10.772], [9.82, 3.483, 7.672], [8.44, 9.762, 9.726], [0.684, 6.24, 7.86], [7.439, 0.763, 11.404], [0.181, 1.954, 5.638], [3.672, 9.9, 7.941], [10.322, 7.399, 10.156], [10.15, 7.222, 5.661], [4.773, 3.808, 9.606], [7.643, 7.976, 5.739], [10.324, 6.075, 9.216], [6.54, 6.491, 7.537], [8.519, 3.264, 5.369], [5.502, 0.094, 9.64], [1.428, 8.326, 12.005], [5.299, 6.483, 8.549], [2.772, 0.63, 7.34], [3.521, 4.045, 10.694], [7.975, 9.672, 11.279], [7.267, 3.893, 7.591], [9.726, 9.904, 8.81], [3.132, 5.084, 11.903], [4.418, 3.445, 8.04], [9.18, 8.419, 6.165], [9.658, 9.838, 5.49], [4.358, 3.107, 6.47], [4.987, 6.878, 5.458], [2.139, 1.494, 8.568], [0.117, 5.205, 13.08], [1.559, 10.446, 6.498], [2.805, 9.184, 15.498], [0.732, 6.16, 6.23], [6.57, 6.749, 5.948], [5.233, 7.993, 9.112], [3.713, 6.039, 6.121], [9.44, 8.628, 7.784], [3.912, 6.239, 7.725], [5.736, 2.644, 10.222], [4.47, 9.394, 9.302], [3.7, 8.28, 13.215], [8.556, 4.02, 8.546], [9.779, 0.637, 7.734], [4.972, 0.917, 12.051], [10.013, 6.664, 12.675], [2.232, 6.563, 5.728], [0.376, 2.208, 10.533], [5.501, 5.272, 9.609], [9.429, 9.198, 12.026], [8.628, 3.332, 10.009], [10.399, 7.935, 11.697], [7.074, 5.351, 5.298], [8.817, 5.601, 8.869], [9.837, 3.978, 12.339], [9.993, 3.36, 6.061], [0.39, 4.815, 10.109], [2.478, 1.009, 11.141], [3.708, 4.437, 5.773], [0.584, 10.176, 9.702], [3.584, 1.677, 6.381], [1.658, 5.035, 12.603], [7.146, 3.866, 5.967], [3.348, 6.57, 11.324], [3.488, 9.097, 10.583], [6.906, 8.673, 11.832], [3.0, 8.096, 11.75], [5.812, 2.971, 5.736], [4.208, 5.538, 20.97], [0.73, 6.608, 24.649], [7.733, 6.608, 24.642], [4.233, 10.489, 23.171], [5.982, 2.654, 24.272], [7.732, 10.491, 23.173], [5.982, 4.124, 22.879], [9.484, 6.653, 22.686], [9.481, 2.654, 24.278], [8.438, 8.908, 16.962], [7.727, 9.375, 19.263], [2.652, 3.679, 15.181], [4.162, 9.488, 19.318], [5.983, 6.652, 22.686], [9.483, 4.125, 22.888], [4.071, 4.4, 19.066], [6.723, 2.899, 16.937], [4.782, 8.14, 20.571], [0.801, 9.388, 19.456], [7.733, 5.239, 23.169], [7.728, 3.802, 24.699], [2.506, 8.274, 19.251], [0.733, 5.241, 23.174], [7.904, 3.904, 18.428], [7.754, 0.232, 21.039], [9.326, 5.212, 19.166], [0.663, 4.156, 19.232], [2.487, 1.689, 20.479], [2.375, 2.98, 18.857], [0.6, 4.798, 17.086], [2.479, 1.405, 22.689], [2.481, 9.377, 22.888], [9.462, 1.563, 20.427], [9.688, 2.716, 18.659], [0.702, 5.444, 21.007], [0.73, 10.492, 23.175], [5.984, 1.402, 22.689], [6.074, 6.531, 20.44], [2.478, 6.656, 22.691], [2.302, 5.462, 19.111], [4.232, 5.24, 23.17], [6.238, 4.741, 19.209], [4.234, 6.606, 24.644], [7.84, 8.022, 20.675], [9.481, 9.376, 22.883], [4.233, 3.799, 24.697], [4.163, 0.311, 21.007], [5.983, 9.374, 22.882], [6.006, 1.468, 20.61], [9.462, 10.446, 19.163], [4.433, 2.744, 20.294], [0.732, 1.359, 24.649], [6.729, 7.517, 18.568], [9.41, 6.66, 20.606], [2.482, 2.653, 24.275], [0.674, 2.738, 20.746], [7.731, 9.05, 24.699], [0.729, 9.051, 24.7], [4.6, 1.491, 16.621], [4.59, 6.422, 18.439], [2.409, 6.783, 20.59], [2.481, 7.904, 24.276], [4.233, 9.048, 24.698], [0.732, 3.802, 24.702], [0.782, 0.249, 20.992], [7.732, 1.359, 24.648], [6.05, 0.035, 19.139], [4.231, 1.357, 24.644], [2.482, 4.126, 22.886], [9.482, 1.405, 22.692], [5.982, 7.902, 24.272], [9.481, 7.903, 24.272], [5.264, 2.822, 16.486], [0.615, 7.96, 20.854], [2.97, 0.135, 13.579], [4.089, 4.843, 13.269], [2.424, 0.263, 18.991], [7.055, 8.109, 14.284], [7.749, 5.544, 21.156], [10.003, 7.006, 16.276], [9.78, 8.263, 17.239], [4.848, 8.73, 17.554], [10.016, 5.36, 16.223], [8.629, 4.876, 16.556], [5.889, 6.815, 16.23], [4.484, 3.939, 17.167], [5.485, 7.326, 17.565], [3.715, 9.416, 14.349], [9.753, 7.819, 18.74], [3.755, 3.617, 14.205], [5.148, 3.246, 14.874], [3.345, 2.59, 13.097], [0.484, 9.194, 17.216], [2.08, 1.144, 16.478], [10.354, 5.121, 14.706], [5.157, 9.715, 14.576], [7.611, 2.583, 20.055]]}, "structure_after_r2SCAN": {"cell_angstrom": [10.5, 10.5, 30.0], "elements": "Si Si Si Si O Si O O O O O O O O Si O Si O O O O Si Si O Si O Si Si O Si O Si O O Si O O Si Si O Si O O O Si O Si O O O O O O O O Si O O O Si O O O O O O Si O O O Si O O O O Hf Hf Hf O O Hf O Hf O Hf O O Hf O O Hf Hf O O Hf Hf O O Hf Hf O O O O Hf O O Hf O Hf O O Hf O O O O O O O Hf O O O O Hf Hf O O O O O Hf Hf O O O O O O O O Hf Hf P O O O O Ba O O P O P O O O P P O P O O O Ba O O O", "tags": "1011010101001010100110011001000000101001000111001101111100101101010111101222222221111221111221211111112211122121212122121112112122111222121222221111111111111111111111111", "positions_angstrom": [[5.978, 1.141, 10.8], [0.029, 0.477, 6.289], [3.443, 1.122, 12.366], [1.384, 1.058, 9.944], [0.359, 4.674, 5.65], [10.054, 3.514, 10.721], [9.82, 3.483, 7.672], [8.431, 9.794, 9.704], [0.684, 6.24, 7.86], [7.441, 0.767, 11.396], [0.181, 1.954, 5.638], [3.672, 9.9, 7.941], [10.324, 7.38, 10.138], [10.15, 7.222, 5.661], [4.783, 3.811, 9.589], [7.643, 7.976, 5.739], [10.327, 6.055, 9.208], [6.54, 6.491, 7.537], [8.519, 3.264, 5.369], [5.49, 0.105, 9.642], [1.396, 8.331, 11.98], [5.299, 6.483, 8.549], [2.772, 0.63, 7.34], [3.486, 4.04, 10.601], [7.949, 9.672, 11.248], [7.267, 3.893, 7.591], [9.726, 9.904, 8.81], [3.103, 5.083, 11.799], [4.418, 3.445, 8.04], [9.18, 8.419, 6.165], [9.658, 9.838, 5.49], [4.358, 3.107, 6.47], [4.987, 6.878, 5.458], [2.139, 1.494, 8.568], [0.106, 5.157, 12.983], [1.559, 10.446, 6.498], [2.74, 9.144, 15.411], [0.732, 6.16, 6.23], [6.57, 6.749, 5.948], [5.235, 7.997, 9.098], [3.713, 6.039, 6.121], [9.44, 8.628, 7.784], [3.912, 6.239, 7.725], [5.743, 2.657, 10.216], [4.473, 9.395, 9.298], [3.672, 8.246, 13.155], [8.556, 4.02, 8.546], [9.779, 0.637, 7.734], [4.98, 0.954, 12.05], [9.993, 6.624, 12.631], [2.232, 6.563, 5.728], [0.361, 2.156, 10.512], [5.514, 5.273, 9.605], [9.382, 9.156, 11.998], [8.613, 3.297, 9.983], [10.375, 7.913, 11.678], [7.074, 5.351, 5.298], [8.817, 5.601, 8.869], [9.815, 3.929, 12.271], [9.993, 3.36, 6.061], [0.386, 4.768, 10.062], [2.486, 0.964, 11.106], [3.708, 4.437, 5.773], [0.594, 10.143, 9.684], [3.584, 1.677, 6.381], [1.641, 5.018, 12.499], [7.146, 3.866, 5.967], [3.301, 6.572, 11.226], [3.466, 9.096, 10.551], [6.843, 8.678, 11.72], [2.963, 8.087, 11.702], [5.812, 2.971, 5.736], [4.155, 5.267, 20.708], [0.637, 6.399, 24.358], [7.64, 6.398, 24.351], [4.14, 10.28, 22.88], [5.889, 2.444, 23.981], [7.639, 10.281, 22.882], [5.889, 3.915, 22.588], [9.392, 6.443, 22.395], [9.388, 2.444, 23.987], [8.284, 8.733, 16.584], [7.637, 9.176, 19.03], [2.669, 3.749, 15.067], [3.988, 9.26, 19.023], [5.89, 6.442, 22.395], [9.39, 3.915, 22.597], [3.973, 4.183, 18.831], [6.713, 2.66, 16.675], [4.354, 7.808, 20.331], [0.68, 9.212, 19.133], [7.64, 5.029, 22.878], [7.635, 3.592, 24.408], [2.332, 8.08, 18.822], [0.64, 5.031, 22.883], [7.828, 3.715, 18.192], [7.658, 0.021, 20.755], [9.235, 5.061, 18.894], [0.582, 4.007, 19.041], [2.384, 1.482, 20.213], [2.271, 2.794, 18.598], [0.538, 4.662, 16.93], [2.386, 1.195, 22.398], [2.388, 9.168, 22.597], [9.368, 1.38, 20.162], [9.601, 2.562, 18.439], [0.576, 5.261, 20.749], [0.637, 10.282, 22.884], [5.891, 1.192, 22.398], [5.97, 6.304, 20.187], [2.386, 6.446, 22.4], [2.237, 5.274, 18.913], [4.139, 5.03, 22.879], [6.164, 4.561, 18.96], [4.141, 6.396, 24.353], [7.708, 7.832, 20.445], [9.388, 9.166, 22.592], [4.14, 3.589, 24.406], [4.053, 0.068, 20.722], [5.89, 9.164, 22.591], [5.897, 1.223, 20.326], [9.346, 10.3, 18.876], [4.339, 2.496, 20.012], [0.639, 1.149, 24.358], [6.556, 7.368, 18.354], [9.326, 6.486, 20.336], [2.389, 2.443, 23.984], [0.594, 2.542, 20.509], [7.638, 8.84, 24.408], [0.636, 8.841, 24.409], [4.558, 1.3, 16.283], [4.473, 6.186, 18.174], [2.425, 6.685, 20.288], [2.388, 7.694, 23.985], [4.14, 8.838, 24.407], [0.639, 3.592, 24.411], [0.69, 0.051, 20.69], [7.639, 1.149, 24.357], [5.912, -0.253, 18.895], [4.138, 1.147, 24.352], [2.389, 3.916, 22.594], [9.389, 1.195, 22.401], [5.89, 7.692, 23.981], [9.388, 7.693, 23.981], [5.254, 2.617, 16.236], [0.537, 7.778, 20.518], [2.996, 0.124, 13.545], [4.098, 4.825, 13.125], [2.332, 0.081, 18.696], [6.946, 7.936, 14.138], [7.655, 5.34, 20.864], [9.882, 6.822, 16.068], [9.612, 8.122, 16.949], [4.678, 8.491, 17.272], [9.953, 5.194, 16.057], [8.572, 4.659, 16.318], [5.803, 6.588, 16.008], [4.483, 3.691, 16.98], [5.349, 7.114, 17.32], [3.698, 9.37, 14.306], [9.5, 7.721, 18.463], [3.741, 3.617, 14.074], [5.142, 3.163, 14.659], [3.236, 2.596, 12.996], [0.318, 9.034, 16.92], [1.973, 1.159, 16.258], [10.366, 4.954, 14.574], [5.145, 9.619, 14.534], [7.485, 2.354, 19.765]]}, "run_times": ["melt and quench of 2 cells with the learned potential PET-MAD, 64 runs (169 atoms): 2,009 to 7,471 s each on 4 vCPUs (AMD EPYC, Intel Xeon).", "r²SCAN relaxation, 128 runs (169 atoms): 152 to 1,384 s each on 16 vCPUs (AMD EPYC, Intel Xeon).", "HSE06 single point, 4 runs (169 atoms): 619 to 763 s each on 16 vCPUs (AMD EPYC)."]}